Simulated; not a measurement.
{"formula": "BiCuS2", "space_group": "Pm", "property": "band gap under pressure", "method": {"name": "r²SCAN, from cells of slightly less and more volume with the shape and atoms relaxed, at 0 K", "program": "dft", "known_error": "In our tests of r²SCAN on nine mostly stiff crystals without moments, the gap's dE/d ln V was on average 1.0 eV from the measured one and its dE/dP 7 meV per GPa, though a soft crystal's error per GPa can be many times that."}, "notes": ["The remaining notes are on the crystal's structure and ground state.", "The ground state's two gaps alone don't show whether spin–orbit coupling has inverted the bands.", "r²SCAN puts Cu's and Ag's filled d levels too high, so such a compound's gap is typically 0.6 to 1.1 eV too narrow, and can close."], "caution": "Some of these results are doubtful; see the notes after them.", "structure": {"cell": {"a": 3.884, "b": 4.037, "c": 5.91, "beta": 105.14}, "sites": [["Bi", "1a", 0, 0, 0], ["Cu", "1b", 0.3584, 0.5, 0.4714], ["S", "1a", 0.4314, 0, 0.656], ["S", "1b", 0.7652, 0.5, 0.2262]], "relaxed_in": "r²SCAN", "starting_structure": "a calculated one from the Alexandria database"}, "values": {"gap_slope_with_pressure_meV_per_GPa": -28.3, "gap_slope_with_log_volume_eV": 1.19, "least_direct_gap_slope_with_log_volume_eV": -5.54, "hydrostatic_bulk_modulus_GPa": 42.0}, "ground_state": {"method": "r²SCAN", "program": "dft", "energy_above_hull_meV_per_atom": 55, "band_gap_eV": 0.41, "band_gap_with_spin_orbit_eV": 0.37, "magnetic_order": "none"}, "notes_on_the_results": {"notes": ["With 2% less and more volume (steps of 0.02 in ln V), and the shape and atoms relaxed, the pressure changes by +0.88 and −0.79 GPa, which is a bulk modulus of 42.0 GPa. Each 1% of volume changes a by 0.62%, b by 0.14% and c by 0.18%, and the angles too.", "The r²SCAN gap changes by −20 meV when squeezed and by +28 meV when stretched, so dE/d ln V is 1.19 eV and dE/dP is −28.3 meV per GPa.", "The least direct gap changes by +117 meV when squeezed and by −104 meV when stretched, so its dE/d ln V is −5.54 eV and its dE/dP is 132.0 meV per GPa.", "Its elastic constants didn't settle whether the structure is mechanically stable, and these results are for it with its symmetry kept.", "Spin–orbit coupling may invert the bands, and these values, which leave it out, could then be far off.", "The remaining notes are on the crystal's structure and ground state.", "The crystal lies 55 meV per atom above another structure of this formula, a measured one (COD 9003581) in space group Pnma."]}, "run_times": {"this_property": ["r²SCAN relaxation in a fixed cell, 6 runs (4 atoms, 420 k-points): from 27 s (3 steps) to 52 s (7 steps) on 4 vCPUs (Intel Xeon), summing to 4.0 min.", "r²SCAN relaxation in a fixed cell (4 atoms, 420 k-points, 1 step): 6 s on 16 vCPUs (AMD EPYC).", "r²SCAN single point with band energies, 3 runs (4 atoms, 240 k-points): from 12 s (bands at 70 k-points) to 14 s (bands at 93 k-points) on 4 vCPUs (Intel Xeon), summing to 39 s.", "Together these used 20 vCPU-minutes."]}}